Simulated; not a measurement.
{"property": "binding energies and charge levels of a defect pair", "host": "monoclinic HfO₂", "formula": "HfO2", "space_group": "P2_1/c", "defect": "Lu on a site of Hf next to Nb on a site of Hf", "symbol": "Lu_Hf–Nb_Hf", "method": "The defects' values and the gaps are calculated by DFT, and not measured. The main ones are the hybrid HSE06's, with PBE0's and r²SCAN's beside them where those were obtained. The program is the DFT code, a plane-wave PAW code, at 420 eV, with one mean-value k-point in each supercell. In every functional the cell is held at r²SCAN's lattice, and the host's sites and the distances between them are r²SCAN's. At each charge r²SCAN relaxed many starts in the small cell (sites, bonds made or broken, spins and random moves), and the best of those in the main cell. HSE06 then relaxed the best few at the charges that might be stable, with further starts where a carrier might settle on one atom. PBE0, whose gap is wider, relaxed HSE06's lowest states again. Charged cells have Kumagai and Oba's correction (Phys. Rev. B 89, 195205), by our own code, with the static permittivity. Band edges are the perfect crystal's in the same functional, a hybrid's from a coarse mesh plus r²SCAN's change to a fine one, and they aren't shifted to the measured gap. As a check of the size, r²SCAN's lowest structures were relaxed again in the large cell. There is no spin–orbit coupling, dispersion term or vibrational energy. Each run's spin is collinear and fixed. Open shells with no net spin were tried only on dangling bonds in a covalent crystal, or where some moments had turned over by themselves. Holes on separate anions were mostly tried only with parallel spins, so their net spin is undecided.", "known_error": "Against 60 measured levels of pairs, most of them in Si and none a deep one in an oxide, this method's HSE06 missed by 0.09 eV on average and by at most 0.42, so close levels or spins may be in the wrong order, and 14 of the 60 came out metastable or at or beyond a band's edge. Against 18 measured binding energies HSE06 missed by 0.21 eV on average and by at most 0.74, nearly always binding too strongly. Other functionals' values weren't checked against measurements. Levels in wide-gap oxides and nitrides are probably less sure, since they move with the share of exact exchange. The large cell moved about 95% of r²SCAN's levels and bindings by 0.09 eV or less, though it tends to move a layered host's further. Searching 61 defects again, with three times the random moves, found a lower state in HSE06 for 5 of them, by 0.2 to 0.5 eV, and at 7 of 183 stable charges.", "definitions": "The two parts are nearest neighbours of their kinds of site, and an interstitial lies beside its partner or on an atom beside it. A binding energy is the separate parts' energy less the pair's, so it's positive where they attract. At a fixed charge the parts share it in the cheapest way that their counted states allow, which may leave a hole (h⁺) or an electron (e⁻) to the crystal. At a given Fermi level each has its own stable charge, and electrons come and go at that level. A neutral defect is the lowest of its neutral state and its charged ones with their carriers given to the crystal, at the band's edge or self-trapped. Each charge has the lowest sites, shape and spin that were found for it, so a level may join states on unlike sites. Levels are thermodynamic. Stable charges, structures and unlabelled values are HSE06's. A level at or just beyond an edge is of a localised state, and may lie inside the real gap, above all where HSE06's is too narrow. Another functional's values are for the same charges, from its own valence band, and may lie outside its own gap. They're left out where no such state was obtained in it, or its lowest isn't counted. A state isn't counted if a carrier has over 30% of its weight spread on the far half of the atoms, so shallow, hydrogen-like levels are missing, and such a donor or acceptor shows as charged across the gap. Nor is one in which the host breaks down at an extreme charge, by joining its anions with more holes than the parts bring or by further atoms leaving their sites, though most that have a milder charge's shape do count, as do most pairs with v_O at +2. Such states weren't searched in full. A state's energy is its cell's less the perfect cell's, with its electrons exchanged at the valence band's top and no reservoir for its atoms. Its nearest atoms are in Å from its middle. An atom's moment is the spin in its share of the cell, which can be a neighbour's dangling bond's. A small v is a vacancy.", "notes_with_values_in_HSE06_unless_they_name_another_method": ["Some of these results are doubtful; see the notes after them."], "band_gap_eV": {"HSE06": 5.69, "PBE0": 6.45, "r2SCAN": 4.59}, "binding_energies": {"at_fixed_charge": [{"reaction": "Lu_Hf(0) + Nb_Hf(+1) → Lu_Hf–Nb_Hf(+1)", "binding_eV": {"HSE06": 0.12, "PBE0": 0.12}}, {"reaction": "Lu_Hf(-1) + Nb_Hf(+1) → Lu_Hf–Nb_Hf(0)", "binding_eV": {"HSE06": 0.33, "PBE0": 0.33, "r2SCAN": 0.32, "r2SCAN_in_the_large_cell": 0.32}}, {"reaction": "Lu_Hf(-1) + Nb_Hf(0) → Lu_Hf–Nb_Hf(-1)", "binding_eV": {"HSE06": 0.06, "PBE0": 0.06, "r2SCAN": 0.07, "r2SCAN_in_the_large_cell": 0.07}}, {"reaction": "Lu_Hf(-1) + Nb_Hf(-1) → Lu_Hf–Nb_Hf(-2)", "binding_eV": {"HSE06": -0.18, "PBE0": -0.18, "r2SCAN": -0.17, "r2SCAN_in_the_large_cell": -0.17}}], "by_fermi_level_in_HSE06": [{"fermi_level": "the host's own trapped hole's", "reaction": "Lu_Hf(+1) + Nb_Hf(+1) + e⁻ → Lu_Hf–Nb_Hf(+1)", "doubt": "Undecided, since in HSE06 it would move by -0.8 eV with the rearranged states that aren't counted.", "binding_eV": {"HSE06": -0.01}}, {"fermi_level": "mid-gap", "reaction": "Lu_Hf(-1) + Nb_Hf(+1) → Lu_Hf–Nb_Hf(0)", "binding_eV": {"HSE06": 0.33}}, {"fermi_level": "the conduction band's bottom", "reaction": "Lu_Hf(-1) + Nb_Hf(-1) → Lu_Hf–Nb_Hf(-2)", "binding_eV": {"HSE06": -0.18}}], "between_neutral_defects_in_HSE06": {"binding_eV": {"HSE06": 3.59}, "with_their_carriers_in_the_crystal": []}, "further_apart_in_r2SCAN": {"charge": 0, "about": "Some pairings beyond nearest neighbours, on the nearest pair's kinds of site, each relaxed once at its spin, with no search. A negative energy means that it's bound more strongly.", "pairings": [{"sites_apart_Å": 4.54, "energy_above_the_nearest_pair_eV": {"r2SCAN": 0.17}}]}}, "stable_charges_in_HSE06": [1, 0, -1, -2], "charge_transition_levels": [{"transition": "(+1/0)", "above_valence_band_eV": {"HSE06": 0.28, "PBE0": 0.66}, "below_conduction_band_in_HSE06_eV": 5.41}, {"transition": "(0/-1)", "above_valence_band_eV": {"HSE06": 4.02, "PBE0": 4.4, "r2SCAN": 3.4, "r2SCAN_in_the_large_cell": 3.4}, "below_conduction_band_in_HSE06_eV": 1.67}, {"transition": "(-1/-2)", "above_valence_band_eV": {"HSE06": 4.76, "PBE0": 5.15, "r2SCAN": 4.0, "r2SCAN_in_the_large_cell": 4.0}, "below_conduction_band_in_HSE06_eV": 0.93}], "parts_alone": {"Lu_Hf": {"stable_charges_in_HSE06": [1, 0, -1], "charge_transition_levels": [{"transition": "(+1/0)", "above_valence_band_eV": {"HSE06": 0.24, "PBE0": 0.62}, "below_conduction_band_in_HSE06_eV": 5.45}, {"transition": "(0/-1)", "above_valence_band_eV": {"HSE06": 0.49, "PBE0": 0.87}, "below_conduction_band_in_HSE06_eV": 5.2}]}, "Nb_Hf": {"stable_charges_in_HSE06": [1, 0, -1], "charge_transition_levels": [{"transition": "(+1/0)", "above_valence_band_eV": {"HSE06": 3.75, "PBE0": 4.13, "r2SCAN": 3.15, "r2SCAN_in_the_large_cell": 3.15}, "below_conduction_band_in_HSE06_eV": 1.94}, {"transition": "(0/-1)", "above_valence_band_eV": {"HSE06": 4.51, "PBE0": 4.9, "r2SCAN": 3.76, "r2SCAN_in_the_large_cell": 3.76}, "below_conduction_band_in_HSE06_eV": 1.17}]}}, "states": [{"method": "HSE06", "charge": 1, "stable_for_fermi_levels_eV": [0.0, 0.28], "net_spin_μB": 1, "structure": "One Nb lies on a 7-fold site of Hf, with 7 O at 1.89 to 2.24 Å. One Lu lies on a 7-fold site of Hf, with 7 O at 2.14 to 2.32 Å. Those two atoms are 3.95 Å apart. Its largest moments, in μB, are 0.80 on O.", "energy_eV": {"HSE06": 12159.484}, "of_which_Kumagai_Oba_correction_eV": -0.008, "nearest_atoms": ["Nb 1.43 1.35 -0.20", "Lu -1.43 -1.35 0.20", "O -0.14 0.33 -0.43", "O 0.33 2.79 0.46", "O 0.76 1.94 -2.05", "O 2.08 -0.11 1.16", "O 2.97 2.40 -1.13", "O 0.39 -2.39 0.57", "O -2.14 -2.82 -1.24", "O 2.56 2.33 1.40", "O 2.52 -0.20 -1.40", "O -2.56 -2.86 1.46", "O -3.00 -0.11 1.29", "O -2.55 -0.20 -1.44", "O -0.59 -0.57 2.22"], "next_state_found": {"method": "HSE06", "higher_by_eV": {"HSE06": 0.1}, "net_spin_μB": 1, "structure": "One Nb lies on a 7-fold site of Hf, with 7 O at 1.90 to 2.25 Å. One Lu lies on a 7-fold site of Hf, with 7 O at 2.19 to 2.27 Å. Those two atoms are 3.97 Å apart. Its largest moments, in μB, are 0.78 on O."}}, {"method": "HSE06", "charge": 0, "stable_for_fermi_levels_eV": [0.28, 4.02], "net_spin_μB": 0, "structure": "One Nb lies on a 7-fold site of Hf, with 7 O at 1.88 to 2.25 Å. One Lu lies on a 7-fold site of Hf, with 7 O at 2.13 to 2.31 Å. Those two atoms are 3.94 Å apart.", "energy_eV": {"HSE06": 12159.761}, "of_which_Kumagai_Oba_correction_eV": 0, "nearest_atoms": ["Nb 1.44 1.33 -0.22", "Lu -1.44 -1.33 0.22", "O -0.12 0.31 -0.50", "O 0.34 2.76 0.45", "O 2.09 -0.10 1.12", "O 0.76 1.94 -2.08", "O 2.97 2.38 -1.15", "O 0.38 -2.40 0.53", "O 2.57 2.33 1.40", "O -2.14 -2.83 -1.26", "O -0.66 -0.62 2.18", "O 2.52 -0.23 -1.42", "O -3.06 -0.13 1.25", "O -2.57 -2.89 1.44", "O -2.55 -0.21 -1.46"], "next_state_found": {"method": "HSE06", "higher_by_eV": {"HSE06": 0.11}, "net_spin_μB": 0, "structure": "One Nb lies on a 7-fold site of Hf, with 7 O at 1.93 to 2.26 Å. One Lu lies on a 7-fold site of Hf, with 7 O at 2.13 to 2.37 Å. Those two atoms are 3.55 Å apart."}}, {"method": "HSE06", "charge": -1, "stable_for_fermi_levels_eV": [4.02, 4.76], "net_spin_μB": 1, "structure": "One Nb lies on a 7-fold site of Hf, with 7 O at 2.00 to 2.26 Å. One Lu lies on a 7-fold site of Hf, with 7 O at 2.14 to 2.34 Å. Those two atoms are 3.29 Å apart. Its largest moments, in μB, are 0.75 on Nb.", "energy_eV": {"HSE06": 12163.777}, "of_which_Kumagai_Oba_correction_eV": 0.185, "nearest_atoms": ["Nb 1.23 -0.22 1.07", "Lu -1.23 0.22 -1.07", "O 0.63 -0.83 -0.74", "O -0.43 0.92 0.91", "O 0.06 -1.68 1.82", "O -0.04 1.83 -1.83", "O 1.86 1.28 2.51", "O 2.88 -1.32 0.11", "O 2.35 -1.22 2.71", "O -1.93 -1.29 -2.55", "O -2.85 1.40 -0.05", "O 2.32 1.36 -0.11", "O -2.37 -1.37 0.15", "O -2.41 1.32 -2.77"], "next_state_found": {"method": "HSE06", "higher_by_eV": {"HSE06": 0.03}, "net_spin_μB": 1, "structure": "One Nb lies on a 7-fold site of Hf, with 7 O at 1.93 to 2.28 Å. One Lu lies on a 7-fold site of Hf, with 7 O at 2.13 to 2.32 Å. Those two atoms are 3.93 Å apart. Its largest moments, in μB, are 0.77 on Nb."}}, {"method": "HSE06", "charge": -2, "stable_for_fermi_levels_eV": [4.76, 5.69], "net_spin_μB": 2, "structure": "One Nb lies on a 7-fold site of Hf, with 7 O at 2.08 to 2.27 Å. One Lu lies on a 7-fold site of Hf, with 7 O at 2.13 to 2.36 Å. Those two atoms are 3.30 Å apart. Its largest moments, in μB, are 1.45 on Nb.", "energy_eV": {"HSE06": 12168.538}, "of_which_Kumagai_Oba_correction_eV": 0.551, "nearest_atoms": ["Nb 1.25 -0.20 1.06", "Lu -1.25 0.20 -1.06", "O 0.55 -0.90 -0.77", "O -0.50 0.92 0.89", "O 0.00 -1.75 1.83", "O -0.07 1.81 -1.84", "O 1.86 1.33 2.56", "O -1.97 -1.30 -2.55", "O 2.91 -1.35 0.06", "O 2.32 1.40 -0.12", "O 2.37 -1.26 2.73", "O -2.91 1.39 -0.05", "O -2.42 -1.38 0.14", "O -2.44 1.31 -2.77"], "next_state_found": {"method": "HSE06", "higher_by_eV": {"HSE06": 0.04}, "net_spin_μB": 2, "structure": "One Lu lies on a 7-fold site of Hf, with 7 O at 2.12 to 2.33 Å. One Nb lies on a 7-fold site of Hf, with 7 O at 2.04 to 2.29 Å. Those two atoms are 3.96 Å apart. Its largest moments, in μB, are 1.45 on Nb."}}, {"method": "HSE06", "charge": -3, "stable_for_fermi_levels_eV": null, "net_spin_μB": 1, "structure": "One Nb lies on a 7-fold site of Hf, with 7 O at 2.06 to 2.30 Å. One Lu lies on a 7-fold site of Hf, with 7 O at 2.13 to 2.38 Å. Those two atoms are 3.33 Å apart. Its largest moments, in μB, are 0.93 on Nb.", "energy_eV": {"HSE06": 12174.602}, "of_which_Kumagai_Oba_correction_eV": 1.062}, {"method": "HSE06", "charge": -4, "stable_for_fermi_levels_eV": null, "net_spin_μB": 0, "structure": "One Lu lies on a 7-fold site of Hf, with 7 O at 2.14 to 2.33 Å. One Nb lies on a 7-fold site of Hf, with 7 O at 2.06 to 2.40 Å and 1 Hf at 2.79 Å. Those two atoms are 4.19 Å apart.", "energy_eV": {"HSE06": 12180.887}, "of_which_Kumagai_Oba_correction_eV": 1.735}], "search": {"charges_tried": [-4, -3, -2, -1, 0, 1, 2, 3], "r2SCAN_relaxations_in_the_small_cell": 355, "r2SCAN_relaxations_in_the_main_cell": 30, "HSE06_relaxations": 23}, "host_crystal": {"lattice": "relaxed in r²SCAN", "primitive_cell_Å": ["5.1140 0.0000 -0.0063", "0.0000 5.1815 0.0000", "-0.8642 0.0000 5.2243"], "atoms_Å": ["Hf 0.8923 0.2168 1.5230", "Hf 3.3574 4.9648 3.6950", "Hf 3.7896 2.8075 1.0828", "Hf 0.4602 2.3740 4.1351", "O -0.1845 3.8465 2.7241", "O 4.4343 1.3350 2.4938", "O 4.0022 1.2557 5.1060", "O 0.2476 3.9258 0.1120", "O 1.6318 0.8613 3.4243", "O 2.6180 4.3202 1.7937", "O 2.1859 3.4521 4.4058", "O 2.0639 1.7294 0.8121"], "static_permittivity_in_r2SCAN_xx_yy_zz": [19.8, 18.3, 15.0], "supercells": {"small": {"atoms": 96, "nearest_image_Å": 10.6}, "main": {"atoms": 144, "nearest_image_Å": 12.4, "matrix": [[-1, 2, -1], [1, 2, 1], [2, -1, -1]], "k_point": [0.23, -0.23, -0.208]}, "large": {"atoms": 288, "nearest_image_Å": 15.9}}}, "notes_on_the_results": {"notes_with_values_in_HSE06_unless_they_name_another_method": ["Lu_Hf(+2) has a state in which atoms of the host have joined or left their sites to take the further holes, which isn't counted. It would lie under the less positive charges for a Fermi level below 0.54 eV.", "In HSE06 the host traps a hole by itself, 0.10 eV from the band's edge, so a further one that a defect holds no more than 0.05 eV deeper isn't counted."]}, "run_times": ["search of many r²SCAN relaxations, four at a time, in the small cell, 11 runs (96 atoms): 1,511 to 3,828 s each on 16 vCPUs (AMD EPYC).", "r²SCAN relaxation, in the main cell, 32 runs: 79 to 443 s each on 8 vCPUs (AMD EPYC, Intel Xeon).", "HSE06 band edges, in the primitive cell (12 atoms): 17 s on 32 vCPUs (AMD EPYC).", "r²SCAN band edges, in the primitive cell, 2 runs (12 atoms): 8 to 42 s each on 32 vCPUs (AMD EPYC).", "HSE06 relaxation, in the main cell, 24 runs: 7 to 47 s each on one H100.", "r²SCAN relaxation, in the large cell: 94 s on 32 vCPUs (AMD EPYC).", "r²SCAN relaxation, in the large cell, 3 runs: 7 to 12 s each on one H100.", "PBE0 relaxation, in the main cell, 6 runs: 7 to 22 s each on one H100.", "PBE0 band edges, in the primitive cell (12 atoms): 15 s on 32 vCPUs (AMD EPYC)."]}